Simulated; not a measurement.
{"formula": "Y2O2S", "space_group": "P6_3/mmc", "property": "effective masses", "method": {"name": "r²SCAN without spin–orbit coupling or phonons, as the bare bands' conductivity masses, averaged over each edge's carriers at 300 K", "program": "The DFT code and BoltzTraP2 26.3.1", "known_error": "In our tests against HSE06 with spin–orbit coupling, r²SCAN's mean masses were 8% off for the electrons of 12 semiconductors and 13% off for the holes of nine, which were mostly too light."}, "notes": ["A carrier's mass is the harmonic mean over directions.", "The distance to the next band is the least at one k-point, among the states within 0.1 eV of the edge.", "The remaining notes are on the crystal's structure and ground state.", "The gap in r²SCAN is typically 20 to 30% too narrow, by our tests."], "structure": {"cell": {"a": 3.78, "c": 13.345}, "sites": [["Y", "4f", "1/3", "2/3", 0.1076], ["O", "4f", "1/3", "2/3", 0.5645], ["S", "2b", 0, 0, 0.25]], "relaxed_in": "r²SCAN", "starting_structure": "a calculated one from the Alexandria database"}, "values": {"electron_mass_mₑ": 0.68, "electron_masses_by_direction_mₑ": {"in the ab plane": 0.62, "along c": 0.87}, "electron_density_of_states_mass_mₑ": 1.1, "effective_density_of_conduction_states_at_300_K_per_cm3": 2.8e+19, "conduction_bottom_at": "K", "distance_to_the_next_conduction_band_eV": 0.4, "hole_mass_mₑ": 1.3, "hole_masses_by_direction_mₑ": {"in the ab plane": 0.94, "along c": 6.1}, "hole_density_of_states_mass_mₑ": 2.7, "effective_density_of_valence_states_at_300_K_per_cm3": 1.1e+20, "valence_top_at": "Γ", "distance_to_the_next_valence_band_eV": 0.0}, "ground_state": {"method": "r²SCAN", "program": "dft", "energy_above_hull_meV_per_atom": 12, "magnetic_order": "none"}, "notes_on_the_results": {"notes": ["Two bands meet at the valence top, to within 5 meV.", "The remaining notes are on the crystal's structure and ground state.", "The crystal lies 12 meV per atom above another structure of this formula, one from the Materials Project in space group P-3m1."]}, "run_times": {"this_property": ["r²SCAN single point with band energies, 3 runs (10 atoms, 72 k-points): from 6 s (bands at 32 k-points) to 11 s (bands at 116 k-points) on 4 vCPUs (AMD EPYC), summing to 26 s.", "r²SCAN single point with band energies, 3 runs (10 atoms, 72 k-points): from 5 s (bands at 172 k-points) to 7 s (bands at 320 k-points) on 16 vCPUs (AMD EPYC), summing to 19 s.", "BoltzTraP2, band interpolation and Boltzmann transport (10 atoms, 6 bands, 335 irreducible k-points): 17 s on 4 vCPUs (Intel Xeon).", "Together these used 7.9 vCPU-minutes."]}}